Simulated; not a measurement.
{"formula": "FeSb2O4", "space_group": "Pbam", "property": "the electronic and static permittivities, Born charges and optical vibrations at Γ", "method": {"name": "the dielectric response, starting from the crystal as relaxed in revPBE+D3", "program": "our DFT code", "run_in": "revPBE+D3", "as_run": ["Our DFT code calculated the response to a field and the vibrations at Γ by perturbation theory in revPBE+D3, for the relaxed crystal, in its magnetic order."], "by_quantity": ["birefringence: revPBE+D3, of the electrons alone, at long wavelengths; in size", "refractive index: revPBE+D3, of the electrons alone, at long wavelengths"], "in_general": "Perturbation theory gives the electronic permittivity and, except in most magnets, the Born charges. Where it can't take the ground state's functional, another stands in. Harmonic vibrations give the ions' part. Against measurements, r²SCAN's electronic permittivity was typically 5% off (HSE06's 2%), at worst 31% high or 66% low, and the top frequency 3%. Across 120 crystals, r²SCAN's static permittivity was typically 4% off below 20, and 21% above. Our DFT code gives the electrons' response and force constants. A repeat uses VASP. Our own scripts take slopes where runs give only forces or Berry phases, impose symmetry and sum rules, find the modes, and apply Gonze and Lee's formulas.", "caveats": ["In our tests r²SCAN's ε∞ was 7% above measurement in GaAs, but 29% in Cu₂O, whose band edge has d states."]}, "notes": ["Our DFT code calculated the response to a field and the vibrations at Γ by perturbation theory in revPBE+D3, for the relaxed crystal, in its magnetic order."], "caution": "Some of these results are doubtful; see the notes after them.", "values": {"electronic_permittivity": 6.74, "static_permittivity": 15.1, "refractive_index": 2.596, "birefringence": 0.344, "lowest_optical_vibration_at_Γ_in_cm⁻¹": 31, "highest_vibration_at_Γ_without_the_longitudinal_shift_in_cm⁻¹": 691, "highest_vibration_at_Γ_with_the_longitudinal_shift_in_cm⁻¹": 691}, "structure": {"cell": {"a": 8.281, "b": 9.101, "c": 5.856}, "sites": [["Fe", "4e", 0, 0, 0.2225], ["Sb", "4g", 0.1441, 0.3262, 0], ["Sb", "4h", 0.1731, 0.6839, 0.5], ["O", "4g", 0.1595, 0.1105, 0], ["O", "4h", 0.091, 0.1476, 0.5], ["O", "8i", 0.1904, 0.8398, 0.2508]], "relaxed_in": "revPBE+D3", "starting_structure": "a measured one from the Crystallography Open Database"}, "notes_on_the_results": {"notes": ["Electronic permittivity ε∞, with the ions held: 6.44 along a, 5.99 along b and 7.79 along c, with a mean of 6.74. Well below the gap and above the vibrations, the mean gives a refractive index of 2.596, and the birefringence is 0.344. In revPBE+D3, whose gaps are usually too narrow, the least direct gap is only 0.40 eV, so the index and the figures that follow from it may be too large. In our tests r²SCAN's ε∞ was 7% above measurement in GaAs, but 29% in Cu₂O, whose band edge has d states.", "Born charges in e, as means over directions: Fe +2.43 (principal values +2.21, +2.25 and +2.81), Sb1 +3.00 (principal values +2.37, +3.26 and +3.38), Sb2 +3.46 (principal values +2.08, +3.84 and +4.46), O1 −1.92 (principal values −3.24, −1.29 and −1.24), O2 −2.56 (principal values −3.69, −2.40 and −1.60), O3 −2.20 (principal values −3.45, −2.17 and −0.97).", "Static permittivity, with the ions free and the cell held: 13.3 along a, 12.3 along b and 19.7 along c, with a mean of 15.1. Of the 8.37 that the ions add to the mean, 1.42 comes from the vibration at 85 cm⁻¹ (kinetic energy 47% O, 29% Fe and 24% Sb) and 1.34 from that at 242 cm⁻¹ (87% O and 12% Fe). The lowest vibration that adds 0.1 or more is at 67 cm⁻¹ (80% Sb and 13% O), and adds 0.19. The polar vibrations' mean frequency, weighted by what each adds and taken over inverse squares, is 135 cm⁻¹.", "Optical vibrations at Γ, without the longitudinal shift, run from 31 to 691 cm⁻¹, and number 81. The lowest one's kinetic energy is 57% Sb and 35% O, and the highest one's 93% O. With the field that a long polar wave brings, the polar vibrations reach 672 cm⁻¹ at most, so the highest frequency is still the 691 of one that isn't polar."], "on_the_method": {"caveats": ["In revPBE+D3, whose gaps are usually too narrow, the least direct gap is only 0.40 eV, so the index and the figures that follow from it may be too large.", "D3's coefficients change steeply with this crystal's size, which may have given it a false cell, energy, modulus or magnetic order."]}}, "run_times": {"this_calculation": ["Our DFT code, revPBE+D3 DFPT Γ-point phonons, permittivity and Born charges with their ground state (28 atoms, 90 k-points, 360-point k-mesh for the field's response in a reduced basis, spin-polarised): 2.2 h on 32 vCPUs (Intel Xeon)."]}}